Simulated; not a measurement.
{"formula": "MnV2O6", "space_group": "C2/m", "property": "magnetic ordering temperature, exchange couplings and magnons", "method": {"name": "r²SCAN+U (U = 1.7 eV on Mn and 1 eV on V) fit to collinear orders' energies, with a classical Monte Carlo", "program": "The DFT code and UppASD 6.0.2", "known_error": "On oxides and fluorides with a U it was mostly too low, and came within a quarter of the measured ordering temperature for 7 of 9 in our first test but only 1 of 11 in a second, where it gave 0.1 to 2 times the measured one, and it was far too high for a ferromagnetic iodide."}, "notes": ["These values belong to the calculated collinear order, which may well not be the real one, and another order would have others.", "The couplings are from the energies of collinear orders, with the relaxed crystal held. 18 runs were made, in cells of up to 36 atoms. The k-meshes have 24 to 60 points.", "The model leaves out anisotropy, which can hold a collinear order against a small gain.", "The Curie–Weiss temperature is much rougher than an ordering temperature, and can have the wrong sign where couplings compete.", "A coupling's neighbours are the number of such pairs that an atom of its first site has, on average.", "With the same couplings, quantum spins S would have mean-field and Curie–Weiss temperatures (S + 1)/S times as large as these classical ones.", "With a U the couplings and magnons may still be too strong. Classical spins order too low, which can hide that in the temperature.", "The remaining notes are on the crystal's structure and ground state.", "In our tests on oxides of divalent Mn or Ni, the gap in r²SCAN with a U was mostly too narrow, by up to 1.8 eV.", "r²SCAN+U can choose the wrong magnetic order, or give one to a crystal that really has none."], "caution": "Some of these results are doubtful; see the notes after them.", "values": {"curie_temperature_K": null, "mean_field_temperature_K": null, "curie_weiss_temperature_K": 67, "model_keeps_the_order": false, "magnon_bandwidth_meV": null, "mean_spins_with_what_they_induce_μB": {"Mn": 5.0}, "chief_couplings": [{"pair": "Mn–Mn", "distance_Å": 3.51, "neighbours": 2, "J_meV": 6.35}, {"pair": "Mn–Mn", "distance_Å": 4.98, "neighbours": 4, "J_meV": 1.2}, {"pair": "Mn–Mn", "distance_Å": 6.74, "neighbours": 2, "J_meV": -0.19}, {"pair": "Mn–Mn", "distance_Å": 6.77, "neighbours": 4, "J_meV": 0.05}, {"pair": "Mn–Mn", "distance_Å": 7.01, "neighbours": 2, "J_meV": 0.03}, {"pair": "Mn–Mn", "distance_Å": 7.03, "neighbours": 4, "J_meV": -0.03}]}, "structure": {"cell": {"a": 9.324, "b": 3.505, "c": 6.741, "beta": 112.88}, "sites": [["Mn", "2a", 0, 0, 0], ["V", "4i", 0.1891, 0, 0.6483], ["O", "4i", 0.0328, 0, 0.7125], ["O", "4i", 0.3062, 0, 0.435], ["O", "4i", 0.3439, 0, 0.8837]], "relaxed_in": "r²SCAN+U (U = 1.7 eV on Mn and 1 eV on V)", "starting_structure": "a measured one from the Crystallography Open Database"}, "measured": ["The measured magnetic order of its Mn atoms is antiferromagnetic, down to 5 K, by magnetisation measurements, on a polycrystal (Hsu et al., Crystals, 2025).", "The measured Néel temperature of its Mn atoms is 20 K, from magnetisation measurements, on a polycrystal (Hsu et al., Crystals, 2025).", "A real order can be non-collinear, or repeat over a longer distance than any of the few arrangements that are calculated."], "ground_state": {"method": "r²SCAN+U", "program": "dft", "energy_above_hull_meV_per_atom": 0, "magnetic_order": "ferromagnetic", "kind_of_order_is_decided_in_this_method": false}, "notes_on_the_results": {"notes": ["They are fitted to E = −Σ J e·e over pairs of unit vectors, so a positive J favours parallel spins. There are 6 couplings, out to 7.0 Å, which take in those of longer bonds. The fit misses the energies by 0.01 meV per spin, where those energies span 15 meV per spin.", "All of one atom's couplings add up to: Mn +17.3 meV.", "Cooled in UppASD, the model ends in another collinear order, 0.18 meV per spin below this order. That gain is 2.0% of the cooled state's energy. In that state the Mn–Mn pairs at 6.74 Å that are parallel in this order have a mean cosine of −1.00, and the Mn–Mn pairs at 6.77 Å that are parallel in this order have a mean cosine of −1.00.", "In a classical Monte Carlo (UppASD) the cooled state orders at 33 K, against 68 K in mean field. Since that state isn't the collinear order that was calculated, neither of its temperatures is given as a value. Its layers or chains are hardly coupled, or their couplings cancel, and a lone layer or chain of such spins never quite orders. So the Monte Carlo's figure is only an estimate: the temperature at which the order spreads across the finite sample that was simulated, or across one of its layers. Whether and where the real crystal orders would depend on its anisotropy and on quantum fluctuations, which are left out.", "The remaining notes are on the crystal's structure and ground state.", "The magnetic order is undecided, since the lowest states are too close to rank with confidence.", "The gap depends on the order: in r²SCAN+U and on the same k-points, another state, with opposed spins and no net moment, has a gap that is 0.29 eV wider."]}, "run_times": {"this_property": ["r²SCAN+U single point, 6 runs (18 atoms, spin-polarised): from 43 s (48 k-points) to 60 s (60 k-points) on 4 vCPUs (Intel Xeon), summing to 5.4 min.", "r²SCAN+U single point, 12 runs (spin-polarised): from 8 s (18 atoms, 60 k-points) to 55 s (36 atoms, 36 k-points) on 16 vCPUs, summing to 5.7 min.", "UppASD, classical Heisenberg Monte Carlo temperature scan with the model's ground state (1 spin and 9 couplings per cell, supercells of some thousands of spins): 23 s on 16 vCPUs (Intel Xeon).", "Together these used 2.0 vCPU-hours."]}}